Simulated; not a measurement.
{"formula": "ThPaV2O8", "space_group": "I-4", "property": "relaxed structure and formation energy", "method": {"name": "r²SCAN+U (U = 1 eV on V)", "program": "dft", "known_error": "On oxides and halides with a U in our tests, it missed measured formation enthalpies by 0.03 eV per atom and volumes by 1% on average."}, "notes": ["A learned potential took the relaxation's first steps, and DFT finished it. No distortion of lower symmetry was looked for, except any that an order of spins or orbitals brings, so the crystal may be unstable against one.", "The values with spin–orbit coupling rest on a further run, with no atom moved and the spins started along c. All the others leave it out. With Pa to Cm we haven't tested the coupling's effect on the formation energy against measurement, and it can differ much between functionals and between programs.", "The hull is built from a list of measured and predicted phases of these elements, in the same method. Most of those were relaxed by a learned potential and then loosely by DFT, which in a few left the potential's cell as it was.", "The energies of the metals with a U, and of O₂, F₂ and Cl₂, each have a shift that is fitted to measured formation enthalpies.", "A label such as V1 counts that element's sites, in the structure's order.", "The formation energy is relative to fcc Th, tetragonal Pa, V's fitted energy and O₂'s fitted energy.", "Our list of phases has no other structure of this formula, so none was compared.", "Few compounds of Pa have been made, so a missing competing phase is likelier than usual.", "Thorium and protactinium have no stable isotopes, so this crystal is radioactive.", "In our tests on oxides, the gap in r²SCAN with a U missed measured ones by 0.5 eV on average, and was about as often too wide as too narrow.", "r²SCAN+U can choose the wrong magnetic order, or give one to a crystal that really has none."], "caution": "Some of these results are doubtful; see the notes after them.", "values": {"formation_energy_eV_per_atom": -3.309, "energy_above_hull_meV_per_atom": 72, "band_gap_eV": 0.75, "gap_is_direct": false, "least_direct_gap_eV": 0.88, "density_g_per_cm3": 7.63, "volume_Å3_per_atom": 12.57, "magnetic_order": "ferromagnetic", "kind_of_order_is_decided_in_this_method": true, "net_moment_μB_per_formula_unit": 3.0, "formation_energy_with_spin_orbit_eV_per_atom": -3.318, "band_gap_with_spin_orbit_eV": 0.74, "dimensions_of_bonding": 3, "is_polar": false, "nearest_neighbours_Å": {"V–O": 1.81, "Pa–O": 2.21, "Th–O": 2.36}, "neighbours": {"Th": "8 O (4 at 2.36 and 4 at 2.44 Å) [ThO₈ triangular dodecahedron]", "Pa": "8 O (4 at 2.21 and 4 at 2.43 Å) [PaO₈ triangular dodecahedron]", "V1": "4 O at 1.81 Å [VO₄ tetrahedron, angles 105 to 118°]", "V2": "4 O at 1.92 Å [VO₄ tetrahedron, angles 102 to 125°]", "O1": "1 V at 1.81 Å, 1 Th at 2.36 Å and 1 Pa at 2.43 Å", "O2": "1 V at 1.92 Å, 1 Pa at 2.21 Å and 1 Th at 2.44 Å"}, "shortest_distances_of_other_pairs_Å": {"Th–V": 3.67, "Pa–V": 3.67, "Th–Pa": 3.82, "V–V": 3.82}, "lowest_mixture_of_other_formulas": [{"formula": "PaVO4", "space_group": "P2/c", "share_of_atoms": 0.5, "formation_energy_eV_per_atom": -3.384, "structure_is_from": "our own calculations"}, {"formula": "ThO2", "space_group": "Fm-3m", "share_of_atoms": 0.25, "formation_energy_eV_per_atom": -4.293, "structure_is_from": "the Materials Project"}, {"formula": "VO2", "space_group": "P2_1/c", "share_of_atoms": 0.25, "formation_energy_eV_per_atom": -2.465, "structure_is_from": "our own calculations"}], "energy_above_that_mixture_meV_per_atom": 72}, "structure": {"cell": {"a": 5.19, "c": 11.202}, "sites": [["Th", "2a", 0, 0, 0], ["Pa", "2c", 0, 0.5, 0.25], ["V", "2b", 0, 0, 0.5], ["V", "2d", 0, 0.5, 0.75], ["O", "8g", 0.1641, 0.2502, 0.417], ["O", "8g", 0.1821, 0.7737, 0.829]], "relaxed_in": "r²SCAN+U (U = 1 eV on V)", "before_relaxation": {"source": "a calculated one from the Alexandria database", "space_group": "I-4", "cell": {"a": 5.247, "c": 11.249}, "sites": [["Th", "2a", 0, 0, 0], ["Pa", "2c", 0, 0.5, 0.25], ["V", "2b", 0, 0, 0.5], ["V", "2d", 0, 0.5, 0.75], ["O", "8g", 0.1699, 0.2503, 0.4156], ["O", "8g", 0.1866, 0.7756, 0.8303]]}}, "notes_on_the_results": {"notes": ["Through its 8 O, Th shares edges with 4 Pa, and corners with 8 V. Through its 8 O, Pa shares edges with 4 Th, and corners with 8 V. Through its 4 O, each V shares corners with 4 Th and 4 Pa.", "Occupations of the d shells' natural orbitals, out of 1 for each spin, with U = 1 eV on V: V1, majority 0.97, 0.33, 0.27 × 2, 0.26 and minority 0.28, 0.24 × 2, 0.19, 0.13; V2, majority 0.96 × 2, 0.24, 0.19 × 2 and minority 0.20, 0.15 × 2, 0.10, 0.08.", "The electrons with a U may settle in several states, and this is the lowest that a search found in this cell.", "The band gap is indirect, from a point near k = (0.31, 0.31, 0) to Γ. Both edges of the gap belong to the majority spin. The least direct gap within one spin lies at a point near k = (0.29, 0.14, 0). Here k is in the reciprocal axes of the conventional cell."]}, "run_times": {"relaxation_and_ground_state": ["The learned potential PET-OMat, first guess at the structure, which DFT may not use (12 atoms): 11 s on 4 vCPUs (AMD EPYC).", "r²SCAN+U single point, 10 runs (12 atoms): from 15 s (32 k-points, spin-polarised, light settings) to 76 s (256 k-points, spin-polarised) on 4 vCPUs (Intel Xeon), summing to 7.1 min.", "r²SCAN+U single point, 6 runs (spin-polarised): from 24 s (24 atoms, 64 k-points, light settings) to 3.0 min (24 atoms, 128 k-points) on 16 vCPUs, summing to 7.1 min.", "r²SCAN+U search for the lowest filling of the orbitals, 2 runs (12 atoms, 16 k-points, spin-polarised, light settings): 11 to 36 s each on 4 vCPUs (Intel Xeon).", "r²SCAN+U relaxation (12 atoms, 128 k-points, spin-polarised, 7 steps): 63 s on 16 vCPUs (Intel Xeon).", "r²SCAN+U single point with band energies, 2 runs (12 atoms, 256 k-points, spin-polarised): 36 s (bands at 46 k-points) and 58 s (bands at 145 k-points) on 16 vCPUs (Intel Xeon).", "r²SCAN+U single point with band energies (12 atoms, 75 k-points, bands at 18 k-points, spin-polarised): 46 s on 4 vCPUs (Intel Xeon).", "r²SCAN+U+SOC single point with band energies (12 atoms, 75 k-points, bands at 18 k-points): 19 s on 16 vCPUs (AMD EPYC).", "Together these used 3.3 vCPU-hours."]}}